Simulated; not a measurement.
{"formula": "MnOF2", "space_group": "P2_1/c", "property": "lattice thermal conductivity", "of": {"temperature_K": 600}, "method": {"name": "the phonons' Boltzmann equation with three-phonon, four-phonon and isotope scattering but none by spins, and wave-like tunnelling between branches, on forces from r²SCAN+U", "program": "The DFT code, phono3py 4.13 and FourPhonon 1.3, with our own scripts for the force constants", "known_error": "In our tests near 300 K, some in PBEsol, crystals that were too anharmonic for this method or had imaginary modes came out at 0.3 to 4 times the measured value."}, "notes": ["The crystal is taken as perfectly ordered, and any mixing of its elements on one kind of site, as in a solid solution, would usually lower the conductivity, and greatly if their masses differ widely.", "The forces are those of the ferromagnetic state that was calculated, at 0 K. Heat that the spins carry is left out, and so is their scattering of phonons. That scattering would lower the lattice's part, above all where the spins are disordered. In our test at 300 K, MnF₂, MnO and MnTe, and NiO and Fe₂O₃ with a U, came out at 0.7 to 1.4 times their measured conductivities, but Cr₂O₃ at 3.4 times.", "An element's sites are numbered in the order in which the structure lists them.", "Wavevectors q are in the reciprocal axes of the conventional cell.", "The remaining notes are on the crystal's structure and ground state.", "A non-collinear magnetic order, of which none was calculated, may be lower.", "In our tests on five chlorides and bromides, the gap in r²SCAN with a U was up to 1.5 eV too narrow. We have tested no fluoride, whose gap may be several eV too narrow.", "r²SCAN+U can choose the wrong magnetic order, or give one to a crystal that really has none."], "caution": "Some of these results are doubtful; see the notes after them.", "values": {"conductivity_W_per_m_K": null}, "structure": {"cell": {"a": 7.687, "b": 4.801, "c": 5.83, "beta": 102.13}, "sites": [["Mn", "4e", 0.1781, 0.0148, 0.3881], ["O", "4e", 0.4457, 0.5958, 1.0032], ["F", "4e", 0.0842, 0.6603, 0.1784], ["F", "4e", 0.2461, 0.1527, 0.0972]], "relaxed_in": "r²SCAN+U (U = 1.7 eV on Mn)", "starting_structure": "a calculated one from the Alexandria database"}, "ground_state": {"method": "r²SCAN+U", "program": "dft", "energy_above_hull_meV_per_atom": 124, "magnetic_order": "ferromagnetic"}, "notes_on_the_results": {"notes": ["The conductivity isn't settled, since in displacements as large as thermal motion's at 600 K the cubic forces are 30.4% of the harmonic ones, and we trust force constants of the lattice at rest only up to 30%. The fitted force constants give no imaginary phonon.", "Its phonons' widths are on average 40.6% of their frequencies, counting none as over 100%, where we trust this perturbation theory only up to 8%. Without four-phonon scattering, whose calculated rates are unsure once they are so high, the mean width would be 10.3%. The solution itself came to 1.29 W/(m K), as a mean over directions. That and the figures below may be far off, and count as no values. In our tests, crystals that were too anharmonic mostly came out at 0.4 to 0.9 times their measured conductivities, but CuI at 4 times. The force constants were fitted to the forces in 84 randomly displaced supercells, without the long-range forces of Born charges, for which the crystal's gap in r²SCAN+U is too narrow.", "By direction, the solution came to 1.46 W/(m K) along a, 1.47 along b and 0.99 along c, and its principal values are 0.93, 1.46 and 1.47. The lowest lies 6° from the normal to a and b.", "The heat capacity is 2.98 MJ/(m³ K). In displacements as large as classical thermal motion's, the cubic forces are 30% of the harmonic ones. The strongest bonds set that figure, which says little of a loosely held atom. Over all the modes, most of which carry little heat, the phonons' widths are on average 40.6% of their frequencies, and would be 10.3% without four-phonon scattering. Four-phonon collisions make 36% of the scattering of those that carry the heat.", "Half of the heat is carried by phonons below 44 cm⁻¹, and nine tenths below 244, in a spectrum that reaches 1330 and whose widest gap runs from 482 to 1326. Half is carried by free paths of over 3.6 nm, in modes that hold 0.58% of the heat capacity. Half is carried by phonons that are faster than 2.4 km/s, and half by those that live longer than 1.3 ps. These medians follow whichever modes still carry the heat, so more scattering can raise them.", "By frequency, in steps of 50 cm⁻¹ from zero, the shares of the heat are 57, 26, 3, 1, 4, 3 and 4%, with 2% above 350. By branch, counted from the lowest at each wavevector, the first 6 carry 29, 29, 20, 2, 2 and 1%, and the other 42 together 17%.", "These are the 8 modes with the largest shares of the heat on this mesh of 567 wavevectors, each with its number of equivalent wavevectors, its frequency, speed and lifetime, and their joint share: branch 1 at q = (0, 0, 1/9), ×2, 13 cm⁻¹, 2.5 km/s, 13 ps, 2.5%; branch 2 at q = (0, 1/9, 1/9), ×4, 24 cm⁻¹, 2.8 km/s, 5.2 ps, 2.5%; branch 3 at q = (1/7, 1/9, 0), ×4, 43 cm⁻¹, 4.2 km/s, 2.2 ps, 2.4%; branch 3 at q = (0, 0, 1/9), ×2, 29 cm⁻¹, 4.3 km/s, 3.8 ps, 2.2%; branch 1 at q = (0, 1/9, 0), ×2, 19 cm⁻¹, 2.3 km/s, 10 ps, 2.2%; branch 3 at q = (0, 1/9, 0), ×2, 27 cm⁻¹, 3.4 km/s, 4.4 ps, 2.0%; branch 2 at q = (0, 1/9, 0), ×2, 26 cm⁻¹, 3.3 km/s, 4.7 ps, 2.0%; branch 3 at q = (1/7, 0, 0), ×2, 32 cm⁻¹, 5.0 km/s, 2.7 ps, 1.9%. The modes nearest Γ also stand for the longer waves that the mesh misses, so their shares, and those of the lowest frequencies, depend on the mesh. The four-phonon rates are sampled at random, so the lifetime and share of a mode that is scattered mostly that way can be far off.", "It would be 24% higher without four-phonon scattering, the same with one isotope of each element, and the same by relaxation times. Tunnelling between modes gives 71% of it, or 0.91 W/(m K), which is left out of the shares of the heat above. Our own correction for the longest sound waves, which phono3py's mesh samples poorly, gives 4% of the conductivity. In grains of 100 nm, whose walls scatter every phonon, it is 1.26 W/(m K), or 98% as much. That includes 0.91 W/(m K) of tunnelling, which was calculated again with the walls' scattering added to the modes' widths. Of the heat in those grains, tunnelling aside, half is carried below 46 cm⁻¹ and nine tenths below 253, and the lowest three branches carry 76%. With tunnelling, the conductivity within such a grain is 1.43 W/(m K) along a, 1.44 along b and 0.96 along c. Tunnelling isn't calculated again for the mean values without four-phonon scattering and with one isotope of each element, but is held at 0.91 W/(m K).", "By the fitted force constants, the lowest optical mode at Γ is 85 cm⁻¹, with 74% of its kinetic energy on O and 22% on F (17% on F2); and the lowest mode of the waves that double the cell, at q = (1/2, 0, 0), is 26 cm⁻¹, moving the atoms mostly along c, with 56% of its kinetic energy on Mn and 43% on F (22% on F1 and 21% on F2). Under 40 cm⁻¹ the fit can be off by tens of cm⁻¹, and can hide a weak instability. A mode can be low because its atoms are heavy, so these shares needn't show which atom is held most loosely.", "At 600 K its phonons are strongly damped. Heat then also shifts their frequencies, which is left out, and can change the value by a third or more. The widths and the four-phonon share may be too high, and the conductivity too low, since the crystal has stiff bonds, with phonons up to 1330 cm⁻¹, and where such bonds swing, as in a molecular ion, this method can overstate four-phonon scattering.", "A separate calculation of its harmonic spectrum, by frozen waves, found no imaginary mode at its own wavevectors.", "The remaining notes are on the crystal's structure and ground state.", "The crystal holds O₂ or O₃ units that are hardly reduced. They gain from oxygen's fitted energy without having reacted, so it looks more stable than it is."]}, "run_times": {"this_property": ["Drawing of randomly displaced supercells: 2 s on 4 vCPUs (AMD EPYC).", "r²SCAN+U single point, 90 runs (spin-polarised): from 36 s (48 atoms, 30 k-points) to 2.9 min (80 atoms, 32 k-points) on 16 vCPUs, summing to 2.2 h.", "phono3py and FourPhonon, phonon Boltzmann transport with three-phonon scattering and randomly sampled four-phonon processes, after a fit of force constants to given forces (16 atoms, 567 three-phonon q-points): 8.0 min on 16 vCPUs (AMD EPYC).", "Together these used 37 vCPU-hours."]}}